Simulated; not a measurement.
{"formula": "CaMn2ZrO6", "space_group": "R3", "property": "orbital make-up of the electronic states", "method": {"name": "r²SCAN+U (U = 1.7 eV on Mn), with Löwdin's projections of the states", "program": "our DFT code", "known_error": "In our tests on eleven compounds of Cr to Ni, VASP's U, which acts on other orbitals than our DFT code's, gave the d states 1 to 9 points more of the valence edge, in one made the lowest empty state another band's, and moved the d states' centre up by up to 0.4 eV and the anion's p down by up to 0.6 in the five where those were compared, while another choice of orbitals often changes a share by 10 to 60% of itself."}, "notes": ["Our DFT code projects the states on free atoms' orbitals, made orthogonal by Löwdin's method, and our own script averages over energy, so counts and shares are approximate.", "A shell's centre is the mean energy of the middle 80% of its filled states, over all its element's atoms, and its marks are the means around their 10% and 90% points. Its count includes its share of the bonds, so a formally empty shell has one too.", "What a shell has below the lowest energy that is counted, as in the 2s bands of N, O and F, is left out, so its count can be short.", "Energies are from the valence-band top, and states are counted down to −12 eV. A shell may have gaps between its marks, so its centre is a mean and needn't be a level. Weight in a distant band can pull a mark far out, and the centre too.", "The U lowers the filled states of the shell that it acts on and raises the empty ones, so these figures depend on its size.", "The shares of the highest filled and the lowest empty state are means over any states that are degenerate with them. Those within 0.3 eV can differ, since a flatter band nearby can outweigh that state.", "The rest of the states lies in shells that aren't named, such as most elements' outer s, or in no orbital, as between the atoms. Most metals' empty p shells aren't projected on, so their neighbours' counts and shares take in part of that weight.", "The empty d shell of Ca is projected on for the shares, and not for the counts.", "The d shell of Ca is wide enough to take in part of the neighbours' states, so its weight in the filled states can be too high.", "The remaining notes are on the crystal's structure and ground state.", "In our tests on oxides, the gap in r²SCAN with a U missed measured ones by 0.5 eV on average, and was about as often too wide as too narrow.", "r²SCAN+U can choose the wrong magnetic order, or give one to a crystal that really has none."], "structure": {"cell": {"a": 5.314, "c": 14.244}, "sites": [["Ca", "3a", 0, 0, 0], ["Mn", "3a", 0, 0, 0.2171], ["Mn", "3a", 0, 0, 0.7273], ["Zr", "3a", 0, 0, 0.516], ["O", "9b", 0.0452, 0.3625, 0.7988], ["O", "9b", 0.0833, 0.7438, 0.287]], "relaxed_in": "r²SCAN+U (U = 1.7 eV on Mn)", "starting_structure": "a calculated one from the Alexandria database"}, "values": {"filled_shells": {"Mn 3d": {"electrons_per_atom": 5.0, "centre_eV": -4.0, "lower_mark_eV": -6.3, "upper_mark_eV": -1.2}, "Zr 4d": {"electrons_per_atom": 1.8, "centre_eV": -4.67, "lower_mark_eV": -6.3, "upper_mark_eV": -2.5}, "O 2p": {"electrons_per_atom": 5.1, "centre_eV": -3.81, "lower_mark_eV": -6.0, "upper_mark_eV": -2.0}}, "shares_within_0.3_eV_of_the_valence_band_top_percent": {"Mn 3d": 47, "O 2p": 47, "Zr 4d": 1, "the rest": 4}, "shares_within_0.3_eV_of_the_conduction_band_bottom_percent": {"Mn 3d": 48, "O 2p": 41, "Zr 4d": 3, "Ca 3d": 1, "the rest": 8}, "shares_of_the_highest_filled_state_percent": {"O 2p": 50, "Mn 3d": 45, "Zr 4d": 1, "the rest": 3}, "shares_of_the_lowest_empty_state_percent": {"Mn 3d": 49, "O 2p": 37, "Zr 4d": 3, "Ca 3d": 1, "the rest": 10}, "other_spins_edge_below_the_valence_band_top_eV": 1.95, "other_spins_edge_above_the_conduction_band_bottom_eV": 1.63, "top_and_bottom_have_opposite_spins": false}, "ground_state": {"method": "r²SCAN+U", "program": "our DFT code", "energy_above_hull_meV_per_atom": 74, "magnetic_order": "ferromagnetic"}, "run_times": {"this_property": ["Our DFT code, r²SCAN+U single point with density of states, 2 runs (10 atoms, 7×7×7 k-mesh, 13×13×13 k-mesh for the density of states, spin-polarised): 48 to 61 s each on 16 vCPUs (AMD EPYC).", "Of these, the runs added for the analysis of the shells (methods run: r²SCAN+U) used 13 vCPU-minutes.", "Of these, the runs added for the analysis of the band edges (methods run: r²SCAN+U) used 16 vCPU-minutes.", "A calculation may also rest on runs that weren't added for it."]}}